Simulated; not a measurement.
{"formula": "CaPdAs", "space_group": "Pnma", "property": "Bader charges", "method": {"name": "r²SCAN, with Bader's analysis of the density", "program": "our DFT code", "known_error": "In our tests on over 100 crystals, our DFT code's and VASP's mean charges of an element differed by 0.01 e in the median, and by about 0.3 e at most, in perchlorates, where our DFT code's match a calculation with all the electrons."}, "notes": ["Sites are numbered by element in the order of the structure's list, and are given only where an element's atoms differ by 0.05 e or more.", "A Bader charge is not an oxidation state: in a salt it's usually smaller, and in an alloy it also counts how the atoms share the space.", "Our own script averages the atoms' charges, and gives any maximum of the density on a bond between two like atoms of a non-metal or metalloid to those atoms."], "caution": "The crystal's structure or ground state is in some doubt; see the notes after the results.", "values": {"mean_charges_e": {"Ca": 1.45, "Pd": -0.59, "As": -0.86}, "charges_of_unlike_sites_e": {"Pd1": -0.7, "Pd2": -0.51, "Pd3": -0.59, "Pd4": -0.58, "As1": -0.9, "As2": -0.77, "As3": -0.9, "As4": -0.86}, "mean_basin_volumes_Å3": {"Ca": 14.1, "Pd": 23.7, "As": 26.7}}, "structure": {"cell": {"a": 7.166, "b": 8.644, "c": 16.674}, "sites": [["Ca", "8d", 0.234, 0.0082, 0.1882], ["Ca", "8d", 0.2487, 0.0205, 0.4385], ["Pd", "4c", 0.3917, 0.25, 0.3079], ["Pd", "4c", 0.3948, 0.25, 0.8328], ["Pd", "4c", 0.4055, 0.25, 0.039], ["Pd", "4c", 0.4836, 0.25, 0.5704], ["As", "4c", 0.0502, 0.25, 0.3223], ["As", "4c", 0.0714, 0.25, 0.7905], ["As", "4c", 0.0763, 0.25, 0.0706], ["As", "4c", 0.1409, 0.25, 0.5664]], "relaxed_in": "r²SCAN", "starting_structure": "a calculated one from the Materials Project"}, "ground_state": {"method": "r²SCAN", "program": "our DFT code", "energy_above_hull_meV_per_atom": 0, "magnetic_order": "none"}, "notes_on_the_results": {"notes": ["The remaining notes are on the crystal's structure and ground state.", "In r²SCAN, a gap as narrow as this crystal's is often half the real one, or less."]}, "run_times": {"this_property": ["Our DFT code, r²SCAN single point with Bader charges (48 atoms, 48 k-points): 76 s on 16 vCPUs (AMD EPYC)."]}}